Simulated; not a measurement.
{"formula": "Na2ThPa2Te6", "space_group": "C2/m", "property": "electric field gradients and quadrupole couplings", "method": {"name": "r²SCAN+rVV10", "program": "dft", "known_error": "In our tests on 74 crystals, none a known magnet or with a U, 83 quadrupole couplings lay typically 10% from the measured ones, but small ones can be far off, and in four salts with nearly degenerate d orbitals Fe's Mössbauer splittings were mostly 1.6 to 3 times too large."}, "notes": ["The gradients are for atoms at rest. Vzz is the tensor's principal value of largest size. A coupling is the size of eQVzz/h, for the isotope's tabulated quadrupole moment Q (Stone, IAEA, INDC(NDS)-0833, 2021). A site's number counts its element's sites in the structure's order.", "Spin–orbit coupling is left out, which can move the gradients at and beside Th, Pa and Te. In our tests it moved some heavy elements' by next to nothing, and Bi's in Bi₂Se₃ by over half.", "We haven't compared a gradient at Th with measurement, so the known error doesn't cover it.", "The gradients are those of the magnetic state, whose order, uneven filling of the orbitals or slight distortion can give a site a gradient or an asymmetry that the structure's symmetry forbids. Where it makes a site's atoms differ, the largest is given. An NQR line leaves out the hyperfine field of that order, which would split it.", "The remaining notes are on the crystal's structure and ground state.", "Few compounds of Pa have been made, so a missing competing phase is likelier than usual.", "A partly filled 5f shell has several states in r²SCAN, and a calculation can end in one that is up to 0.1 eV per atom above the lowest, with another gap and another ranking of the magnetic orders. In our tests, r²SCAN's volumes for metals with moments on uranium, plutonium or americium ran from 6% too small to 15% too large.", "The ground state's moments on protactinium are the spins alone, without the orbital moments that spin–orbit coupling brings. The real moments on protactinium, and their order, may be quite different, and in many such metals they vanish.", "DFT can miss strong correlation in the 5f bands of protactinium, so the real states at the Fermi level may be quite different.", "r²SCAN+rVV10 can give a metal moments that are too large, or that the real one lacks, and can choose the wrong order."], "caution": "Some of these results are doubtful; see the notes after them.", "values": {"sites": {"Na": {"Vzz_1e21_V_per_m2": -0.04, "asymmetry": 0.64, "Vzz_axis": "at 45° to its shortest bond (to Te)", "isotope": "23Na", "quadrupole_coupling_size_MHz": 0.108, "highest_NQR_line_MHz": 0.058}, "Th": {"Vzz_1e21_V_per_m2": -2.24, "asymmetry": 0.18, "isotope": "229Th", "quadrupole_coupling_size_MHz": 168, "highest_NQR_line_MHz": 50.2}, "Pa": {"Vzz_1e21_V_per_m2": null}, "Te1": {"Vzz_1e21_V_per_m2": -0.56, "asymmetry": 0.1}, "Te2": {"Vzz_1e21_V_per_m2": -0.97, "asymmetry": 0.5}}}, "structure": {"cell": {"a": 7.674, "b": 13.046, "c": 7.929, "beta": 107.98}, "sites": [["Na", "4g", 0, 0.1658, 0], ["Th", "2c", 0, 0, 0.5], ["Pa", "4h", 0, 0.3345, 0.5], ["Te", "4i", 0.2558, 0, 0.2533], ["Te", "8j", 0.2511, 0.1665, 0.7452]], "relaxed_in": "r²SCAN+rVV10", "starting_structure": "a calculated one from the Alexandria database"}, "ground_state": {"method": "r²SCAN+rVV10", "program": "dft", "energy_above_hull_meV_per_atom": 62, "magnetic_order": "antiferromagnetic"}, "notes_on_the_results": {"notes": ["In 10²¹ V/m², Vzz comes out as −8.72 (asymmetry 0.36) at Pa. That isn't given as a value, since the f shell may be partly filled, and this calculation can't be relied on for which of its orbitals are filled.", "At Th, Te1 and Te2, a coarser mesh of k-points may change the gradient by up to a quarter, or by 0.04 × 10²¹ V/m² where it is small.", "The remaining notes are on the crystal's structure and ground state.", "Spin–orbit coupling takes the ground state's density of states at the Fermi level from 0.60 to 0.77 per eV per atom. So large a change may come from a sharp peak, and is then unreliable."]}, "run_times": {"this_property": ["r²SCAN+rVV10 single point with electric field gradients, 2 runs (22 atoms, spin-polarised): 2.5 min (147 k-points) and 5.4 min (288 k-points) on 16 vCPUs."]}}